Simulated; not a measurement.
{"formula": "TaNi2", "space_group": "I4/mmm", "property": "orbital make-up of the electronic states", "method": {"name": "r²SCAN, with Löwdin's projections of the states", "program": "our DFT code", "known_error": "In our tests on 61 crystals, our DFT code and VASP agreed within 0.05 eV on a centre and 1 point on a share nine times in ten, but another choice of orbitals often changes a share by 10 to 60% of itself, and typically moves a centre by 0.1 eV, or by 0.3 for an early metal's d and 0.7 for a metal's p."}, "notes": ["Our DFT code projects the states on free atoms' orbitals, made orthogonal by Löwdin's method, and our own script averages over energy, so counts and shares are approximate.", "A shell's centre is the mean energy of the middle 80% of its filled states, over all its element's atoms, and its marks are the means around their 10% and 90% points. Its count includes its share of the bonds, so a formally empty shell has one too.", "Energies are from the Fermi level, and states are counted down to −12 eV, or −17 for Ta 5d. A shell may have gaps between its marks, so its centre is a mean and needn't be a level. Weight in a distant band can pull a mark far out, and the centre too.", "Densities of states are of both spins, and are converged to about 5%, except beside narrow peaks and in dips. Those at the Fermi level are averaged over about 0.1 eV, so beside a steep edge they take in its tail.", "The rest of the states lies in shells that aren't named, such as most elements' outer s, or in no orbital, as between the atoms. Most metals' empty p shells aren't projected on, so their neighbours' counts and shares take in part of that weight.", "These states are calculated without spin–orbit coupling, which would split Ta 5d."], "values": {"filled_shells": {"Ta 5d": {"electrons_per_atom": 4.1, "centre_eV": -3.21, "lower_mark_eV": -5.2, "upper_mark_eV": -0.9}, "Ni 3d": {"electrons_per_atom": 8.8, "centre_eV": -2.27, "lower_mark_eV": -3.9, "upper_mark_eV": -1.1}}, "states_at_the_fermi_level_per_eV_per_atom": 0.39, "mean_states_per_eV_per_atom_in_ranges_from_the_fermi_level": {"−1.5 to 0 eV": 1.47, "−0.3 to 0 eV": 0.38, "0 to 0.3 eV": 0.42, "0 to 1.5 eV": 0.49}, "shares_at_the_fermi_level_percent": {"Ta 5d": 40, "Ni 3d": 39, "the rest": 21}, "states_at_the_fermi_level_per_eV_per_atom_of_its_element": {"Ta 5d": 0.46, "Ni 3d": 0.23}}, "structure": {"cell": {"a": 3.145, "c": 7.826}, "sites": [["Ta", "2a", 0, 0, 0], ["Ni", "4e", 0, 0, 0.3336]], "relaxed_in": "r²SCAN", "starting_structure": "a measured one from the Crystallography Open Database"}, "ground_state": {"method": "r²SCAN", "program": "our DFT code", "energy_above_hull_meV_per_atom": 4, "magnetic_order": "none"}, "notes_on_the_results": {"notes": ["Within 1.5 eV of the Fermi level the density of states, per eV and atom and averaged over about 0.1 eV, is highest (3.82) at −1.30 eV. It stays above half of that from −1.53 to −0.98 eV. Within 1.5 eV of the Fermi level it is lowest (0.32) at +0.70 eV."]}, "run_times": {"this_property": ["Our DFT code, r²SCAN single point with density of states (3 atoms, 12×12×12 k-mesh, 22×22×22 k-mesh for the density of states): 27 s on 4 vCPUs (Intel Xeon)."]}}